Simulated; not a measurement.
{"formula": "NaBiMgBr6", "space_group": "P-31c", "property": "band gap", "method": {"name": "HSE06, without phonons or spin–orbit coupling, but for the values that name the coupling", "program": "dft", "known_error": "In our tests on 56 compounds of Tl, Pb or Bi, HSE06 without spin–orbit coupling missed the measured gap by 0.5 eV on average, and was usually too wide."}, "notes": ["HSE06's band edges were sought on its k-mesh, at points where the ground state's bands lie at or near their edges, and where its own levels pointed to a narrower gap. So a place that symmetry doesn't fix is usually taken from those bands, and is only rough.", "The change that spin–orbit coupling makes to the gap is from HSE06 made self-consistent with it.", "In our tests on 16 gaps under 4 eV, HSE06 with the coupling was 0.2 eV narrower than measured on average, and it can be 1 eV narrower in an ionic crystal.", "Coordinates of k are in the reciprocal axes of the conventional cell."], "structure": {"cell": {"a": 7.017, "c": 12.821}, "sites": [["Na", "2b", 0, 0, 0], ["Bi", "2c", "1/3", "2/3", 0.25], ["Mg", "2d", "2/3", "1/3", 0.25], ["Br", "12i", 0.0212, 0.3618, 0.6274]], "relaxed_in": "r²SCAN+rVV10", "starting_structure": "a calculated one from the Alexandria database"}, "values": {"band_gap_eV": 4.22, "gap_type": "indirect", "valence_top_at": "near k = (0.3, −0.15, 0.03)", "conduction_bottom_at": "Γ", "least_direct_gap_eV": 4.45, "least_direct_gap_at": "A", "band_gap_with_spin_orbit_eV": 3.29, "least_direct_gap_with_spin_orbit_eV": 3.33}, "ground_state": {"method": "r²SCAN+rVV10", "program": "dft", "energy_above_hull_meV_per_atom": 12, "band_gap_eV": 3.75, "band_gap_with_spin_orbit_eV": 2.82, "magnetic_order": "none"}, "notes_on_the_results": {"notes": ["At their nearest, the two edges' k-points lie 0.27 Å⁻¹ apart."]}, "run_times": {"this_property": ["HSE06 single point with band energies, 2 runs (18 atoms, 12 k-points, bands at 4 k-points): 15 s each on 16 vCPUs (AMD EPYC).", "HSE06+SOC single point with band energies (18 atoms, 12 k-points, bands at 4 k-points): 2.5 min on 32 vCPUs (Intel Xeon).", "Together these used 89 vCPU-minutes."]}}